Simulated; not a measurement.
{"formula": "LiYF4", "space_group": "I4_1/a", "property": "the electronic and static permittivities, Born charges and optical vibrations at Γ", "method": {"name": "the dielectric response, starting from the crystal as relaxed in HSE06", "program": "our DFT code", "run_in": "HSE06", "as_run": ["Our DFT code calculated the response to a field and the vibrations at Γ by perturbation theory in HSE06, for the relaxed crystal. The force constants come from a coarser k-mesh than usual, and are corrected by the change that r²SCAN shows between the two."], "by_quantity": ["birefringence: HSE06, of the electrons alone, at long wavelengths; in size", "refractive index: HSE06, of the electrons alone, at long wavelengths"], "in_general": "Perturbation theory gives the electronic permittivity and, except in most magnets, the Born charges. Where it can't take the ground state's functional, another stands in. Harmonic vibrations give the ions' part. Against measurements, r²SCAN's electronic permittivity was typically 5% off (HSE06's 2%), at worst 31% high or 66% low, and the top frequency 3%. Across 120 crystals, r²SCAN's static permittivity was typically 4% off below 20, and 21% above. Our DFT code gives the electrons' response and force constants. A repeat uses VASP. Our own scripts take slopes where runs give only forces or Berry phases, impose symmetry and sum rules, find the modes, and apply Gonze and Lee's formulas."}, "notes": ["Our DFT code calculated the response to a field and the vibrations at Γ by perturbation theory in HSE06, for the relaxed crystal. The force constants come from a coarser k-mesh than usual, and are corrected by the change that r²SCAN shows between the two."], "structure": {"origin_choice": 2, "cell": {"a": 5.174, "c": 10.746}, "sites": [["Li", "4a", 0, 0.25, 0.125], ["Y", "4b", 0, 0.25, 0.625], ["F", "16f", 0.1641, 0.0323, 0.7944]], "relaxed_in": "HSE06", "starting_structure": "a measured one from the Crystallography Open Database"}, "values": {"electronic_permittivity": 2.17, "static_permittivity": 7.8, "refractive_index": 1.472, "birefringence": 0.026, "lowest_optical_vibration_at_Γ_in_cm⁻¹": 148, "highest_vibration_at_Γ_without_the_longitudinal_shift_in_cm⁻¹": 449, "highest_vibration_at_Γ_with_the_longitudinal_shift_in_cm⁻¹": 575}, "notes_on_the_results": {"notes": ["Electronic permittivity ε∞, with the ions held: 2.14 in the plane of a and b and 2.22 along c, with a mean of 2.17. Well below the gap and above the vibrations, the mean gives a refractive index of 1.472, and the birefringence is 0.026, with the higher index for a field along c.", "Born charges in e, as means over directions: Li +1.10, Y +3.54, F −1.16 (principal values −1.56, −1.17 and −0.76).", "Static permittivity, with the ions free and the cell held: 7.74 in the plane of a and b and 8.03 along c, with a mean of 7.84. Of the 5.67 that the ions add to the mean, 1.65 comes from the vibration at 148 cm⁻¹ (kinetic energy 88% F), 0.76 from that at 320 cm⁻¹ (78% F and 22% Y) and 0.73 from that at 207 cm⁻¹ (83% F). The polar vibrations' mean frequency, weighted by what each adds and taken over inverse squares, is 211 cm⁻¹.", "Optical vibrations at Γ, without the longitudinal shift, run from 148 to 449 cm⁻¹, and number 33. The lowest one's kinetic energy is 88% F, and the highest one's 65% Li and 35% F. With the field that a long polar wave brings, the highest frequency in any direction is 575 cm⁻¹, and that vibration's kinetic energy is 52% Li, 38% F and 10% Y."]}, "run_times": {"this_calculation": ["Our DFT code, HSE06 DFPT Γ-point phonons with their ground state (12 atoms, 32 k-points): 5.9 min on 16 vCPUs (AMD EPYC).", "Our DFT code, r²SCAN DFPT Γ-point phonons with their ground state, 2 runs (12 atoms): 15 s (32 k-points) and 80 s (75 k-points) on 16 vCPUs (AMD EPYC).", "Our DFT code, HSE06 single point (12 atoms, 16 k-points): 6 s on 16 vCPUs (AMD EPYC).", "Our DFT code, HSE06 DFPT permittivity and Born charges with their ground state (12 atoms, 16 k-points): 43 s on 16 vCPUs (AMD EPYC).", "Together these used 2.2 vCPU-hours."]}}